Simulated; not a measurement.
{"formula": "TlPdH2Cl8", "space_group": "P-1", "property": "band gap", "method": {"name": "HSE06, without phonons or spin–orbit coupling", "program": "dft", "known_error": "In our one test on a magnet of a 4d or 5d metal HSE06's gap was about 2 eV wider than the measured one, and in 44 magnetic insulators of 3d metals it missed by 0.7 eV on average."}, "notes": ["Whether the gap is direct is judged in the zone of the magnetic cell, which is twice as large as the crystal's primitive cell and folds its bands.", "Spin–orbit coupling, which is left out, may narrow this gap.", "In our tests on 202 insulators with thallium, it took 0.15 eV off the gap in the median, and up to 1.0.", "The remaining notes are on the crystal's structure and ground state.", "r²SCAN+rVV10 can choose the wrong magnetic order, or give one to a crystal that really has none."], "structure": {"cell": {"a": 5.972, "b": 6.365, "c": 7.259, "alpha": 93.87, "beta": 90.64, "gamma": 92.17}, "sites": [["Tl", "1a", 0, 0, 0], ["Pd", "1b", 0, 0, 0.5], ["H", "2i", 0.2515, 0.6792, 0.2169], ["Cl", "2i", 0.2309, 0.1848, 0.2569], ["Cl", "2i", 0.2275, 0.7109, 0.4678], ["Cl", "2i", 0.2401, 0.1505, 0.7367], ["Cl", "2i", 0.2678, 0.6631, 0.0249]], "relaxed_in": "r²SCAN+rVV10", "starting_structure": "a calculated one from the Alexandria database"}, "values": {"band_gap_eV": 2.12, "gap_type": "direct", "least_direct_gap_eV": 2.12, "band_gap_with_spin_orbit_eV": null, "sizes_of_the_largest_moments_within_atomic_spheres_μB": {"Pd": 0.57, "Cl": 0.14}}, "ground_state": {"method": "r²SCAN+rVV10", "program": "dft", "energy_above_hull_meV_per_atom": 34, "band_gap_eV": 1.02, "band_gap_with_spin_orbit_eV": 1.02, "magnetic_order": "antiferromagnetic"}, "notes_on_the_results": {"notes": ["HSE06 with spin–orbit coupling isn't set up here for magnets. The change that the coupling makes in r²SCAN+rVV10 would leave a gap of 2.11 eV, but what it does to this partly filled shell there needn't hold in HSE06."]}, "run_times": {"this_property": ["HSE06 single point with band energies (24 atoms, 16 k-points, bands at 6 k-points, spin-polarised): 62 s on 32 vCPUs (Intel Xeon)."]}}